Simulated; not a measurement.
{"formula": "Na2SO3", "space_group": "P-3", "property": "relaxed structure and ground state", "method": {"name": "LAK", "program": "VASP 6.6.1", "in_general": "The crystal is relaxed with density functional theory in VASP, a plane-wave PAW code, using LAK, a meta-GGA functional, with spin. DFT starts from a learned potential's guess (PET-MAD or PET-OMat) where that lies near the starting structure, and from the starting structure too where the guess goes far. A few collinear magnetic orders are tried wherever a moment survives, and the relaxation keeps the starting symmetry unless such an order lowers it. All this is at 0 K, for perfectly ordered crystals, without zero-point energy, spin–orbit coupling, a Hubbard U or long-range dispersion forces. VASP gives the energies, forces and stresses, and our own optimiser moves the atoms and the cell, with the stress corrected for the finite cutoff."}, "structure": {"cell": {"a": 5.416, "c": 6.001}, "sites": [["Na", "1a", 0, 0, 0], ["Na", "1b", 0, 0, 0.5], ["Na", "2d", "1/3", "2/3", 0.1623], ["S", "2d", "1/3", "2/3", 0.6636], ["O", "6g", 0.1194, 0.3795, 0.7667]], "relaxed_in": "LAK", "starting_structure": "a calculated one from the Materials Project", "before_relaxation": {"space_group": "P-3", "cell": {"a": 5.523, "c": 6.199}, "sites": [["Na", "1a", 0, 0, 0], ["Na", "1b", 0, 0, 0.5], ["Na", "2d", "1/3", "2/3", 0.1659], ["S", "2d", "1/3", "2/3", 0.6649], ["O", "6g", 0.1208, 0.3823, 0.7652]]}}, "values": {"volume_Å3_per_atom": 12.71, "density_g_per_cm3": 2.75, "formation_energy_eV_per_atom": -1.855, "band_gap_eV": 5.48, "least_direct_gap_eV": 5.79, "magnetic_order": "none"}, "notes_on_the_results": {"notes": ["Relaxed Na₂SO₃: space group P-3, 12 atoms in the primitive cell, 12.71 Å³ per atom, 2.75 g/cm³", "Neighbours: Na1 has 6 O at 2.30 Å [NaO₆ octahedron, angles 87 to 93°]. Na2 has 6 O at 2.42 Å [NaO₆ octahedron, angles 81 to 99°]. Na3 has 6 O (3 at 2.38 and 3 at 2.76 Å) and 2 S at 2.99 and 3.01 Å [3 more O at 3.13 Å]. S has 3 O at 1.53 Å and 2 Na at 2.99 and 3.01 Å. O has 1 S at 1.53 Å and 4 Na (3 at 2.30 to 2.42 and 1 at 2.76 Å). The shortest Na–Na distance is 3.00 Å.", "Formation energy: −1.855 eV per atom, from bcc Na (space group Im-3m), orthorhombic S₈ (space group Fddd) and O₂ molecules.", "Magnetism: no moments survive from a start with parallel spins.", "Band gap (LAK): 5.48 eV, indirect, from A to a point near k = (0.33, 0.33, 0.13). The least direct gap is 5.79 eV, at a point near k = (0.29, 0.32, 0.15). Here k is in the reciprocal axes of the conventional cell."]}, "run_times": {"this_calculation": ["VASP, LAK single point, 2 runs (12 atoms): 2.3 min (36 k-points, spin-polarised, light settings) and 2.6 min (150 k-points) on 4 vCPUs (AMD EPYC).", "The learned potential PET-OMat, finite-difference Hessian to precondition DFT's relaxation (12 atoms): 13 s on 4 vCPUs (AMD EPYC).", "VASP, LAK relaxation (12 atoms, 36 k-points, 5 steps): 3.1 min on 16 vCPUs (AMD EPYC).", "VASP, LAK single point with band energies, 2 runs (12 atoms, 72 k-points): 81 s (bands at 15 k-points) and 3.2 min (bands at 130 k-points) on 16 vCPUs (Intel Xeon).", "Together these used 2.4 vCPU-hours."]}}